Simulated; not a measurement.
{"material": "amorphous Sb₁₂Ge₁₁Se₇₇", "family": "infrared chalcogenide glasses", "design": {"base": "Se", "second": "Ge", "second_percent": 11, "third": "Sb", "third_percent": 12, "fourth": null, "fourth_percent": 0}, "nominal_atomic_percent": {"Ge": 11.0, "Sb": 12.0, "Se": 77.0}, "method": "One cell of this glass, which learned potentials quenched from the melt and DFT then relaxed. One cell's values scatter about the glass's. The melts were cooled under a load, which was chosen to bring six trial glasses near their measured densities. So fast a quench leaves more disorder than a real glass has, and the composition may really crystallise or unmix. VASP then calculated the cells in r²SCAN+rVV10 at one k-point, without spin. A cell counts as relaxed if no force is over 0.15 eV/Å. A learned potential proposes how the ions follow a strain or a field, and directions in which it slides are pinned. That can leave one cell's modulus a fifth too high. The moduli are Voigt's averages, an upper bound. Neighbours are counted within 0.4 Å of the sum of their covalent radii but not across four-membered rings, and their means are over the atoms. The mean bond length averages each kind of bond's median. The formation energy is from the elements' crystals and molecules, whose runs had their own cutoff and k-meshes, with no correction. The electrons' responses are plain r²SCAN's. The spectrum is of independent electrons on a finer mesh, with the empty bands raised by HSE06's shift. Tauc's line is fitted where α is 100,000 to 400,000 per cm. The index is at 1550 nm, from that spectrum alone. The index leaves out the defects' absorption, below the Tauc gap or under 0.25 eV in r²SCAN. A nearly gapless cell's index can be a fifth from the others'.", "check_against_measurements": {"summary": "Against measurements on chalcogenide films and glasses, this method's mean error, and its root-mean-square error in a change, were: density 3% low and 4% (32 cases, and 1 with no value); Young's modulus 14% low and 20% (32 cases); index 7% high and 11% (18 cases); dielectric constant κ 4% high and 24% (8 cases, and 2 with no value); Tauc gap 22% low and 29% (27 cases). Over amorphous materials of all sorts, they were 1% high and 2% for 50 bond lengths, and 1% high and 13% for 53 coordination numbers. Between like materials the Tauc gap did no better than predicting no change. There were too few cases to judge dielectric constant κ. No formation energy or thermal conductivity was compared.", "properties": {"density": {"bar": "met", "least_change_taken_as_resolved": "10%"}, "Young's modulus": {"bar": "missed, with an error in a change of 20%, against a bar of 13% and 44% for predicting no change", "least_change_taken_as_resolved": "22%"}, "refractive index": {"bar": "missed, with an error in a change of 11%, against a bar of 3.5% and 22% for predicting no change", "least_change_taken_as_resolved": "13%"}, "mean bond length": {"bar": "missed, with an error in a change of 2.7% among films, against a bar of 2% and 22% for predicting no change", "least_change_taken_as_resolved": "4%"}, "mean coordination number": {"bar": "missed, with an error in a change of 13% (15% among films), against a bar of 10% and 69% for predicting no change", "least_change_taken_as_resolved": "17%"}}, "failed": {"Tauc gap, between like materials": "an error in a change of 29%, against a bar of 9% and 24% for predicting no change"}}, "atoms_in_the_cell": {"Ge": 11, "Sb": 12, "Se": 77}, "density_g_per_cm3": 4.398, "youngs_modulus_gpa": 11.71, "mean_coordination": 2.34, "mean_bond_length_angstrom": 2.449, "formation_energy_ev_per_atom": -0.083, "bulk_modulus_gpa": 10.085, "shear_modulus_gpa": 4.481, "failures": [], "structure_from_the_learned_potential": {"cubic_cell_side_angstrom": 14.427, "positions_angstrom": {"Ge": [[4.188, 3.709, 4.364], [9.16, 2.667, 0.525], [11.057, 0.86, 2.786], [3.188, 13.604, 5.478], [2.437, 9.607, 13.964], [1.287, 1.959, 13.018], [5.163, 10.592, 6.593], [3.847, 7.922, 8.659], [10.079, 11.815, 11.572], [10.106, 7.702, 4.788], [1.615, 6.251, 3.421]], "Sb": [[1.086, 13.293, 0.478], [9.119, 6.379, 1.51], [5.38, 1.735, 6.915], [11.076, 9.8, 2.475], [5.409, 11.832, 13.029], [11.819, 8.823, 12.003], [6.306, 4.162, 1.788], [13.712, 3.963, 10.149], [8.638, 3.746, 11.26], [7.38, 5.36, 8.248], [0.038, 7.445, 0.631], [1.442, 11.001, 7.903]], "Se": [[10.914, 11.901, 13.83], [11.086, 7.887, 0.704], [9.083, 2.185, 2.847], [1.271, 8.493, 2.949], [10.972, 5.767, 7.474], [9.683, 7.706, 7.14], [5.085, 6.576, 10.087], [1.069, 1.492, 0.901], [10.456, 13.002, 3.236], [8.795, 6.15, 10.341], [13.06, 4.968, 4.682], [8.135, 12.958, 3.27], [3.216, 11.173, 5.268], [5.045, 5.971, 0.462], [1.49, 7.642, 9.019], [5.392, 14.28, 5.035], [10.774, 13.543, 7.122], [4.347, 2.554, 2.31], [2.777, 2.577, 5.776], [9.807, 5.53, 3.893], [2.075, 0.03, 11.754], [13.531, 3.215, 3.231], [0.294, 10.353, 0.037], [2.908, 3.816, 9.001], [0.732, 8.664, 7.03], [3.998, 5.975, 3.596], [8.417, 10.888, 8.03], [6.026, 8.503, 5.842], [6.318, 3.674, 5.456], [6.623, 6.207, 13.088], [5.963, 9.592, 0.024], [10.286, 11.286, 6.69], [1.504, 0.107, 4.092], [9.402, 9.582, 11.19], [10.569, 2.134, 10.504], [0.157, 10.305, 10.445], [3.725, 13.092, 0.891], [5.518, 7.989, 12.096], [7.964, 1.282, 7.72], [9.183, 0.351, 5.932], [0.331, 14.356, 7.711], [0.811, 2.866, 8.368], [12.604, 1.336, 4.464], [8.809, 11.127, 0.177], [6.613, 11.657, 10.678], [2.226, 7.302, 13.595], [3.27, 10.744, 12.032], [13.955, 6.65, 12.372], [2.645, 14.019, 7.826], [11.959, 2.611, 8.675], [4.57, 0.607, 14.332], [4.021, 9.708, 1.365], [6.97, 2.856, 14.082], [13.7, 12.429, 11.413], [7.651, 12.999, 0.963], [11.674, 6.287, 11.705], [13.55, 2.293, 12.171], [13.949, 12.249, 6.777], [4.149, 7.214, 6.411], [6.856, 12.224, 6.737], [9.369, 4.013, 7.144], [4.487, 10.209, 8.863], [8.759, 9.229, 3.546], [2.155, 4.795, 11.018], [4.41, 0.216, 12.001], [12.129, 1.076, 0.638], [11.789, 12.888, 10.237], [2.91, 3.683, 12.929], [10.407, 4.606, 0.069], [0.76, 5.47, 5.523], [0.777, 4.994, 1.615], [10.146, 0.858, 13.818], [0.611, 12.637, 2.97], [6.546, 3.313, 9.688], [12.282, 8.559, 4.432], [12.653, 9.388, 9.579], [8.219, 13.278, 11.242]]}}, "structure_relaxed_by_dft": {"cubic_cell_side_angstrom": 14.658, "positions_angstrom": {"Ge": [[4.397, 3.979, 4.227], [9.156, 2.602, 0.517], [11.31, 1.041, 2.758], [3.151, 13.671, 5.432], [2.359, 9.766, 14.25], [1.27, 1.713, 13.054], [5.148, 10.795, 6.723], [3.888, 8.069, 8.828], [10.195, 12.034, 11.881], [10.568, 7.507, 4.915], [2.125, 6.524, 3.204]], "Sb": [[0.982, 13.408, 0.515], [9.258, 6.395, 1.677], [5.13, 1.86, 6.672], [11.057, 9.86, 2.612], [5.586, 11.912, 13.502], [11.743, 8.957, 12.361], [6.142, 4.224, 1.42], [13.784, 3.778, 10.196], [8.757, 4.083, 11.458], [6.883, 5.671, 8.742], [0.063, 7.314, 0.384], [1.345, 11.425, 8.903]], "Se": [[11.214, 12.069, 14.049], [11.174, 7.947, 0.81], [9.113, 2.005, 2.82], [1.714, 8.86, 2.932], [11.198, 5.144, 7.64], [10.197, 7.267, 7.256], [4.982, 6.662, 10.354], [1.055, 1.409, 0.741], [11.214, 13.325, 3.169], [8.906, 6.365, 10.237], [13.607, 5.467, 4.151], [8.952, 12.821, 3.478], [3.293, 11.299, 5.275], [4.83, 5.726, 14.485], [1.554, 7.832, 9.269], [5.261, 14.607, 4.878], [11.005, 13.885, 7.16], [4.127, 2.795, 2.196], [2.93, 3.048, 5.813], [10.398, 5.41, 3.821], [2.209, 14.359, 12.07], [14.059, 3.391, 3.128], [0.201, 10.503, 0.04], [2.702, 4.243, 9.093], [0.881, 9.284, 7.554], [4.479, 6.275, 3.6], [8.476, 11.285, 8.073], [6.077, 8.683, 6.071], [6.51, 3.527, 5.189], [6.853, 6.323, 13.36], [6.328, 9.636, 0.052], [10.271, 11.711, 6.645], [1.311, 14.597, 4.225], [9.42, 9.822, 11.477], [10.698, 2.372, 10.792], [14.562, 10.43, 11.052], [3.59, 13.089, 1.106], [6.097, 8.402, 12.67], [8.573, 1.964, 7.736], [9.373, 0.523, 6.028], [0.487, 0.077, 7.957], [0.775, 3.066, 8.301], [12.859, 1.768, 4.397], [9.064, 11.237, 0.173], [6.708, 11.852, 11.099], [2.081, 7.581, 13.396], [3.448, 10.861, 12.427], [13.952, 6.682, 12.532], [2.82, 14.368, 7.748], [11.992, 2.397, 8.794], [4.549, 0.362, 0.225], [3.639, 9.448, 1.63], [6.991, 2.605, 14.203], [13.709, 12.749, 11.71], [8.063, 13.03, 1.3], [11.615, 6.4, 12.021], [13.789, 1.969, 12.103], [14.265, 12.557, 7.404], [4.156, 7.417, 6.56], [6.8, 12.502, 6.812], [9.143, 4.071, 6.887], [4.512, 10.376, 9.012], [8.956, 8.966, 3.892], [1.908, 4.812, 11.234], [4.49, 0.043, 12.524], [12.302, 1.283, 0.579], [11.868, 12.964, 10.383], [2.855, 3.474, 12.901], [10.349, 4.605, 0.1], [0.994, 5.945, 5.229], [1.474, 5.193, 1.39], [10.299, 0.875, 14.051], [0.409, 12.796, 3.015], [6.668, 3.414, 10.021], [12.553, 8.74, 4.47], [12.768, 9.518, 9.955], [8.31, 13.487, 11.626]]}}, "run_times": ["melt and quench on a learned NEP in LAMMPS, and an anneal on PET-MAD-S 1.6, 6 runs (100 atoms): 928 to 1,074 s each on 4 vCPUs (AMD EPYC).", "r²SCAN+rVV10 relaxation in VASP, 6 runs (100 atoms): 755 to 1,615 s each on 16 vCPUs (AMD EPYC, Intel Xeon).", "r²SCAN response to a field in VASP, 3 runs (100 atoms): 1,951 to 3,260 s each on 16 vCPUs (AMD EPYC).", "r²SCAN+rVV10 force constants in VASP, 3 runs (100 atoms): 519 to 710 s each on 16 vCPUs (AMD EPYC).", "r²SCAN+rVV10 elastic constants in VASP, 6 runs (100 atoms): 959 to 1,796 s each on 16 vCPUs (AMD EPYC).", "HSE06 levels in VASP, 4 runs (100 atoms): 193 to 242 s each on 16 vCPUs (AMD EPYC).", "r²SCAN optical spectrum in VASP, 4 runs (100 atoms): 446 to 734 s each on 16 vCPUs (AMD EPYC, Intel Xeon).", "r²SCAN response to a field in VASP, with no result: 102 s on 16 vCPUs (AMD EPYC)."]}